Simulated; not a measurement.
{"step": "CH3Br* → CH3* + Br*", "face": "TaSi₂(10-12)", "about": "Part of a network of reactions for the thermal atomic layer deposition of TaSi2 on itself. The slab was cut from the crystal at rev-vdW-DF2's lattice (a = 4.800, c = 6.586 Å), and is 7.6 Å thick, with its lowest 52% of atoms held and Si outermost. In rev-vdW-DF2 it had the lowest surface energy of 24 endings of 6 low-index faces that aren't polar, each in its smallest cell, at chemical potentials midway between those of the film's equilibria with its two neighbouring solids. In rev-vdW-DF2's tests of this slab with Cl, CO and an adatom, a finer k-mesh than the energies' moved an energy of adsorption by up to 0.009 eV (0.6%), a wider cell (where the site was the same) by 0.01 eV (0.7%), and more held layers by 0.06 eV (3.8%), where the percentages are of those energies' mean size.", "method": "Plane-wave PAW DFT in our DFT code. rev-vdW-DF2 made the structures and vibrations, from starts that learned potentials proposed, and r²SCAN+rVV10, optB88-vdW and RPBE are single points on those structures. optB88-vdW is close kin to rev-vdW-DF2, so their agreement shows little, and RPBE has no dispersion, so it binds large fragments too weakly. A star marks what is adsorbed. Each fragment is alone in its cell on a clean face, where a film that grows is crowded and rough. Energies are electronic, with no zero-point energy unless they say so. The slab is Ta27Si60, with its lowest 45 atoms held, in a cell of 1.53 nm² by 25 Å, with a dipole correction. Its k-mesh is 2×2 shifted for structures and 3×3 shifted for energies, which are extrapolated from a Gaussian smearing of 0.2 eV. Each energy had a search for lower electronic states. rev-vdW-DF2's also tested for a magnet, and the other methods have spin only where it found one. Wavenumbers are with the slab held still, so by the reduced mass the stretch of a bond to one of its atoms is too low, by up to about half where that atom is much the lighter. Reactants and products are each at their lowest found, and apart, from runs that aren't among those timed here. Free molecules and solids were relaxed in rev-vdW-DF2 too, in cells and meshes of their own, and each method has one cutoff for them and the slab. Atoms count as bonded within 1.22 times the sum of their covalent radii plus 0.1 Å, and hollows of different stacking aren't told apart.", "search": "The learned potential PET-MAD began 18 scans and 40 guesses with the bonds half made, and refined the lowest, which it also tried at 24 other places. Another learned potential climbed from 32 copies of the lowest tops. DFT tried 3 of the lowest paths, and a lower one may exist. Moves between sites and conformers are taken to be faster than the step. One calculator jumped between all these structures, which is the likely cause of any warning on its trajectory's energy.", "known_errors": ["Against 15 barriers of small molecules on Ru, Rh, Ir and NiAl, derived from measurements (three are those of functionals that match molecular beams, one of them RPBE), the mean absolute error was 0.41 eV (46% of the mean size) in rev-vdW-DF2, 0.50 (55%) in r²SCAN+rVV10, 0.35 (39%) in optB88-vdW and 0.16 (18%) in RPBE. On average rev-vdW-DF2 put the 7 from the gas 0.56 eV (77%) too low, the 5 splittings on the surface 0.29 eV (31%) too low and the 3 recombinations 0.28 eV (22%) too high. In rev-vdW-DF2, 29 differences between them of over 0.2 eV (0.87 on average) were 58% off, and 86% had the right sign. So rev-vdW-DF2 missed our pass mark (0.2 eV and 25%, with differences under 50% off and 85% right in sign). RPBE met it. Trends between faces are barely tested. No measured case had a halogen, a precursor or a large ligand, or was on Mo or a silicide.", "A random 162 steps were searched again on PET-MAD alone, about three times as hard and from another seed. In rev-vdW-DF2 its top was over 0.1 eV lower (about 14% of a typical barrier) in 24, and that much higher in 11. Only 10 of the lower ones were converged saddles that lead to the products, and those were at most 0.5 eV lower.", "As a test of the program alone, VASP made r²SCAN+rVV10 single points on the same structures for 1099 steps of smaller fragments without spin. Its barriers differed from our DFT code's by a mean 0.004 eV (0.6% of their mean size), and by at most 0.03."], "outcome": "The top is a saddle that was converged on DFT's forces, with a negative curvature along its mode. DFT relaxations from its two sides gave the structures before and after it. Those could stop at 0.05 eV/Å, so either may be a shelf and no true minimum.", "top_above_the_reactants_eV": {"rev-vdW-DF2": 0.84, "r²SCAN+rVV10": 0.95, "optB88-vdW": 0.84, "RPBE": 1.09, "range": "0.25 eV, 27% of their mean size (0.11 eV without RPBE)"}, "top_above_the_free_molecule_eV": {"rev-vdW-DF2": 0.4, "r²SCAN+rVV10": 0.47, "optB88-vdW": 0.38, "RPBE": 1.22, "range": "0.84 eV, 136% of their mean size (0.09 eV without RPBE)", "signs": "agree"}, "reaction_energy_eV": {"rev-vdW-DF2": -1.78, "r²SCAN+rVV10": -2.03, "optB88-vdW": -1.73, "RPBE": -1.54, "range": "0.49 eV, 28% of their mean size (0.30 eV without RPBE)", "signs": "agree"}, "rates": {"about": "By transition-state theory, at kT/h over the highest in free energy of the top and the two sides, with no tunnelling, diffusion or count of equivalent paths. Where two fragments meet, a constant is per site, and is to be multiplied by both coverages. The adsorbate's atoms vibrate harmonically on a rigid slab, with imaginary modes and those under 50 cm⁻¹ raised to that, which understates the entropy of what is loosely bound.", "°C": [200, 300, 400], "forward": {"rev-vdW-DF2_zero_point_change_to_the_top_eV": -0.09, "rev-vdW-DF2_prefactor_over_the_top_at_300_°C_per_s": "3.5e+12", "log10_rate_constant_per_s": {"rev-vdW-DF2": [4.5, 5.9, 7.0], "r²SCAN+rVV10": [3.3, 5.0, 6.2], "optB88-vdW": [4.6, 6.0, 7.1], "RPBE": [1.8, 3.8, 5.1], "range": [2.8, 2.2, 2.0], "range_without_RPBE": [1.3, 1.0, 0.9]}}, "backward": {"rev-vdW-DF2_zero_point_change_to_the_top_eV": -0.05, "rev-vdW-DF2_prefactor_over_the_top_at_300_°C_per_s": "5.7e+13", "log10_rate_constant_per_s": {"rev-vdW-DF2": [-13.7, -8.8, -5.4], "r²SCAN+rVV10": [-17.6, -12.0, -8.1], "optB88-vdW": [-13.1, -8.3, -4.9], "RPBE": [-13.8, -8.9, -5.5], "range": [4.5, 3.7, 3.2], "range_without_RPBE": [4.5, 3.7, 3.2]}}, "from_the_gas": {"about": "Of an ideal gas that is trapped at every collision, and then either leaves or takes this step, on 15 sites a nm².", "collisions_per_site_and_s_at_10_Pa": [8300.0, 7500.0, 6900.0], "log10_chance_per_collision": {"rev-vdW-DF2": [-6.6, -5.8, -5.2], "r²SCAN+rVV10": [-7.4, -6.4, -5.7], "optB88-vdW": [-6.4, -5.6, -5.0], "RPBE": [-15.4, -13.0, -11.3], "range": [9.0, 7.4, 6.3], "range_without_RPBE": [1.0, 0.8, 0.7]}}}, "in_rev-vdW-DF2": {"apart": {"CH3Br*": "Br to 1 Ta", "Br*": "Br to 1 Si and 1 Ta", "CH3*": "C to 1 Si and 1 Ta; H to 1 Ta"}, "along_the_path": {"before": {"eV_against_the_top_on_the_structures_mesh": -0.76, "parting_C1–Br5_Å": 2.0, "bonded": "Br to 1 Ta"}, "top": {"eV_against_the_top_on_the_structures_mesh": 0.0, "parting_C1–Br5_Å": 2.63, "bonded": "Br to 1 Si and 1 Ta"}, "after": {"eV_against_the_top_on_the_structures_mesh": -2.56, "parting_C1–Br5_Å": 4.6, "bonded": "C to 1 Si and 1 Ta; H to 1 Ta; Br to 1 Si and 1 Ta"}}, "at_the_top": {"bonds_to_the_slab_Å": {"Br5–Ta(s)": [2.75], "Br5–Si(s)": [2.76]}, "own_bonds_Å": {"C1–H2": 1.09, "C1–H3": 1.08, "C1–H4": 1.09}, "bader_charge_e": -0.39, "bader_charges_e": {"C1": -0.14, "H2": 0.04, "H3": 0.05, "H4": 0.06, "Br5": -0.4}, "work_function_eV": {"clean": 4.94, "with_it": 4.74}, "d_band_centre_of_the_bonded_atoms_when_clean_eV": 0.61, "largest_move_of_a_slab_atom_Å": 0.15, "wavenumbers_cm-1": "306i 25 59 125 132 150 169 513 628 760 1319 1355 2973 3154 3182", "structure_Å": "C1 0.00 0.00 2.25; H2 1.00 -0.01 1.82; H3 -0.87 -0.02 1.61; H4 -0.12 -0.31 3.29; Br5 0.18 2.49 1.44; Ta(s) 0.20 1.73 -1.20; Si(s) 1.09 4.29 -0.45"}}, "notes": ["In RPBE the reactant lies above the free molecule at this structure, so that method's rates here mean little.", "No barrier was sought between the gas and its adsorbed state."], "run_times": ["a search for a fragment's poses with the learned potential PET-MAD (92 atoms): 132 s on 16 vCPUs (AMD EPYC).", "a search for a step's saddles with the learned potential PET-MAD (92 atoms): 578 s on 16 vCPUs (AMD EPYC).", "rev-vdW-DF2 search for a saddle and its ends in our DFT code, with the learned potential PET-MAD choosing the steps, 2 runs (92 atoms): 537 to 1,177 s each on 16 vCPUs (AMD EPYC).", "rev-vdW-DF2 relaxation of a slab in our DFT code (87 atoms): 36 s on 16 vCPUs (AMD EPYC).", "rev-vdW-DF2 single point on a slab in our DFT code, with a search for lower electronic states, 3 runs (87 to 92 atoms): 24 to 486 s each on 16 vCPUs (AMD EPYC, Intel Xeon).", "r²SCAN+rVV10 single point on a slab in our DFT code, with a search for lower electronic states, 2 runs (87 to 92 atoms): 135 to 578 s each on 16 vCPUs (AMD EPYC, Intel Xeon).", "optB88-vdW single point on a slab in our DFT code, with a search for lower electronic states, 2 runs (87 to 92 atoms): 43 to 110 s each on 16 vCPUs (AMD EPYC, Intel Xeon).", "RPBE single point on a slab in our DFT code, with a search for lower electronic states, 2 runs (87 to 92 atoms): 48 to 86 s each on 16 vCPUs (AMD EPYC, Intel Xeon).", "searches for saddles and their ends with a learned potential, and not DFT (92 atoms): 12 s on one shared H100.", "rev-vdW-DF2 force constants of an adsorbate by finite differences in our DFT code (92 atoms): 584 s on 16 vCPUs (AMD EPYC)."]}